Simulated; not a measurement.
{"formula": "La2MnPt3Sb4", "space_group": "P-4m2", "property": "relaxed structure and formation energy", "method": {"name": "r²SCAN", "program": "our DFT code", "known_error": "On magnetic metals in our tests, it missed measured formation enthalpies by 0.08 eV per atom and volumes by 2% on average. Its competing phases and elements may have used any of our builds. Put on one zero, their energies agreed within 0.13 meV per atom in nine of ten, but about one magnetic run in fifty ended in another state."}, "notes": ["A learned potential took the relaxation's first steps, and DFT finished it. No distortion of lower symmetry was looked for, except any that an order of spins or orbitals brings, so the crystal may be unstable against one.", "The values with spin–orbit coupling rest on a further run, with no atom moved and the spins started along c. All the others leave it out. In our tests on six compounds, our DFT code and VASP differed by 0.01 eV per atom on average in the coupling's effect on the formation energy.", "The hull is built from a list of measured and predicted phases of these elements, in the same method. Most of those were relaxed by a learned potential and then loosely by DFT, which in a few left the potential's cell as it was.", "In our tests the cohesive energies of 22 transition metals missed by 0.4 eV per atom on average, and a compound carries its elements' errors in proportion.", "The states at the Fermi level are averaged over about 0.1 eV.", "A label such as Pt1 counts that element's sites, in the structure's order.", "Our list of phases has no other structure of this formula, so none was compared.", "r²SCAN can give a metal moments that are too large, or that the real one lacks, and can choose the wrong order."], "values": {"formation_energy_eV_per_atom": -0.901, "energy_above_hull_meV_per_atom": 119, "cohesive_energy_eV_per_atom": 4.73, "band_gap_eV": 0.0, "states_at_fermi_level_per_eV_per_atom": 0.32, "unenhanced_sommerfeld_coefficient_mJ_per_K2_per_mol_of_atoms": 0.75, "density_g_per_cm3": 10.07, "volume_Å3_per_atom": 23.17, "magnetic_order": "antiferromagnetic", "kind_of_order_is_decided_in_this_method": true, "net_moment_μB_per_formula_unit": 0.0, "formation_energy_with_spin_orbit_eV_per_atom": -0.878, "band_gap_with_spin_orbit_eV": 0.0, "states_at_fermi_level_with_spin_orbit_per_eV_per_atom": 0.31, "dimensions_of_bonding": 3, "is_polar": false, "nearest_neighbours_Å": {"Pt–Sb": 2.62, "Mn–Sb": 2.72, "La–Sb": 3.5}, "neighbours": {"La": "8 Sb (4 at 3.50 and 4 at 3.59 Å), 2 Mn at 3.53 Å and 6 Pt (2 at 3.53 and 4 at 3.55 Å) [1 more Sb at 4.11 Å]", "Mn": "4 Sb at 2.72 Å, 4 Pt at 3.27 Å and 4 La at 3.53 Å", "Pt1": "4 Sb at 2.72 Å, 4 Mn at 3.27 Å and 4 La at 3.53 Å", "Pt2": "5 Sb (1 at 2.62 and 4 at 2.68 Å) and 4 La at 3.55 Å", "Sb1 and Sb2": "4 Pt at 2.68 Å, 4 Sb at 3.27 Å and 4 La at 3.59 Å [distorted cuboctahedron]", "Sb3": "3 Pt (1 at 2.62 and 2 at 2.72 Å), 2 Mn at 2.72 Å and 4 La at 3.50 Å [1 more La at 4.11 Å]"}, "lowest_mixture_of_other_formulas": [{"formula": "PtSb2", "space_group": "Pa-3", "share_of_atoms": 0.3, "formation_energy_eV_per_atom": -0.53, "structure_is_from": "the Materials Project"}, {"formula": "LaPtSb", "space_group": "P6_3mc", "share_of_atoms": 0.3, "formation_energy_eV_per_atom": -1.339, "structure_is_by_analogy": true}, {"formula": "LaSb", "space_group": "Fm-3m", "share_of_atoms": 0.2, "formation_energy_eV_per_atom": -1.534, "structure_is_from": "the Materials Project"}, {"formula": "MnPt", "space_group": "P4/mmm", "share_of_atoms": 0.2, "formation_energy_eV_per_atom": -0.76, "structure_is_from": "the Materials Project"}], "energy_above_that_mixture_meV_per_atom": 119}, "structure": {"cell": {"a": 4.624, "c": 10.834}, "sites": [["La", "2g", 0, 0.5, 0.2468], ["Mn", "1a", 0, 0, 0], ["Pt", "1b", 0.5, 0.5, 0], ["Pt", "2g", 0, 0.5, 0.6257], ["Sb", "1c", 0.5, 0.5, 0.5], ["Sb", "1d", 0, 0, 0.5], ["Sb", "2g", 0, 0.5, 0.8679]], "relaxed_in": "r²SCAN", "before_relaxation": {"source": "a calculated one from the Alexandria database", "space_group": "P-4m2", "cell": {"a": 4.654, "c": 10.771}, "sites": [["La", "2g", 0, 0.5, 0.2464], ["Mn", "1a", 0, 0, 0], ["Pt", "1b", 0.5, 0.5, 0], ["Pt", "2g", 0, 0.5, 0.6263], ["Sb", "1c", 0.5, 0.5, 0.5], ["Sb", "1d", 0, 0, 0.5], ["Sb", "2g", 0, 0.5, 0.8705]]}}, "notes_on_the_results": {"notes": ["The formation energy is relative to double hcp La, antiferromagnetic δ-Mn (lower in r²SCAN than its usual form), fcc Pt and rhombohedral Sb."]}, "run_times": {"relaxation_and_ground_state": ["The learned potential PET-OMat, first guess at the structure, which DFT may not use (10 atoms): 8 s on 4 vCPUs (AMD EPYC).", "Our DFT code, r²SCAN single point, 3 runs (10 atoms, spin-polarised): from 25 s (75 k-points) to 51 s (144 k-points, light settings) on 4 vCPUs (Intel Xeon), summing to 1.9 min.", "Our DFT code, r²SCAN single point, 9 runs (spin-polarised): from 24 s (10 atoms, 384 k-points) to 3.4 min (40 atoms, 128 k-points) on 16 vCPUs (Intel Xeon), summing to 8.7 min.", "Our DFT code, r²SCAN relaxation, 3 runs (spin-polarised): from 39 s (10 atoms, 192 k-points, 7 steps) to 2.4 min (40 atoms, 49 k-points, 5 steps) on 16 vCPUs (Intel Xeon), summing to 4.5 min.", "Our DFT code, r²SCAN single point with band energies (20 atoms, 256 k-points, bands at 60 k-points, spin-polarised): 2.8 min on 16 vCPUs (Intel Xeon).", "Our DFT code, r²SCAN single point with density of states (20 atoms, 75 k-points, 600-point k-mesh for the density of states, spin-polarised): 2.0 min on 16 vCPUs (Intel Xeon).", "Our DFT code, r²SCAN+SOC single point with density of states (20 atoms, 75 k-points, 600-point k-mesh for the density of states): 80 s on 16 vCPUs (AMD EPYC).", "Together these used 5.3 vCPU-hours."]}}